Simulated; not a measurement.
{"fragment": "CHOH", "formula": "CH2O", "covered_by": "dmbd*, 2 in the cell, or 1.2 a nm²", "abbreviations": {"dmbd": "2,3-dimethylbutadiene, C6H10"}, "face": "Ru(10-15)", "about": "Part of a network of reactions for the thermal atomic layer deposition of Ru on itself. The slab was cut from the crystal at rev-vdW-DF2's lattice (a = 2.711, c = 4.276 Å), and is 7.2 Å thick, with its lowest 50% of atoms held. It has narrow (0001) terraces, between steps of both close-packed sorts. In rev-vdW-DF2's tests of this slab with Cl, CO and an adatom, a finer k-mesh than the energies' moved an energy of adsorption by up to 0.01 eV (0.6%), a wider cell (where the site was the same) by 0.01 eV (0.6%), and more held layers by 0.13 eV (7.0%), where the percentages are of those energies' mean size.", "method": "Plane-wave PAW DFT in our DFT code. rev-vdW-DF2 made the structures and vibrations, from starts that learned potentials proposed, and r²SCAN+rVV10, optB88-vdW and RPBE are single points on those structures. optB88-vdW is close kin to rev-vdW-DF2, so their agreement shows little. RPBE has no dispersion, so it binds large fragments too weakly, to the slab and to each other. A star marks what is adsorbed. Energies are electronic, with no zero-point energy unless they say so. PET-MAD ran with D3 dispersion. The slab is Ru100, with its lowest 50 atoms held, in a cell of 1.69 nm² by 25 Å, with a dipole correction. Its k-mesh is 2×2 shifted for structures and 2×2 shifted for energies, which are extrapolated from a Gaussian smearing of 0.2 eV. Each energy had a search for lower electronic states. rev-vdW-DF2's also tested for a magnet, and the other methods have spin only where it found one. In a bond or a structure the slab's atoms are marked (s) and the layer's (l), and z is from the slab's highest atom under the layer alone. Atoms count as bonded within 1.22 times the sum of their covalent radii plus 0.1 Å, and hollows of different stacking aren't told apart. Wavenumbers are with the slab held still, so by the reduced mass the stretch of a bond to one of its atoms is too low, by up to about half where that atom is much the lighter. The layer is held still too, so the stretch of a heavy atom's bond to one of its light atoms can be several times too low. The layer's copies are spectators, and whatever the equation names is added to them. Every structure has that same count, which stay whole on the slab but are arranged anew, and its energy is taken against the layer alone, as its own search arranged it, which needn't be the lowest way. What is added can squeeze the spectators into the rest of a small cell, which can cost more than on a wide face at this coverage. Only a metal atom that is added, bare or in a complex, may bond to spectators, and not if one of its ligands is their like. Any other bond to one counts as another species, and so as another step. Whether such a layer would form, or last at a process's temperature, isn't tested here.", "the_layer_alone_in_rev-vdW-DF2": {"copies_by_their_bonds": {"C to 1 Ru (×3); C to 2 Ru": 1, "C to 1 Ru (×2); C to 2 Ru (×2)": 1}}, "known_errors": ["Against 9 binding energies of H, O and small molecules on Ru, Rh and Ir, derived from measurements, the mean absolute error was 0.33 eV (29% of the mean size) in rev-vdW-DF2, 0.49 (43%) in r²SCAN+rVV10, 0.33 (29%) in optB88-vdW and 0.29 (25%) in RPBE. In rev-vdW-DF2, all of them were too strong. RPBE's error is mostly that of NH₃ and two alkanes, which it binds too weakly or not at all. In rev-vdW-DF2, 7 differences between them of over 0.2 eV (0.61 on average) were 25% off, and 100% had the right sign. So rev-vdW-DF2 missed our pass mark (0.2 eV and 25%, with differences under 50% off and 85% right in sign). Trends between faces are barely tested. No measured case had a halogen, a precursor or a large ligand, or was on Mo or a compound.", "That check is of clean faces. Among spectators only two values were checked, water's binding among O on Ru and CO's barrier to burning among O on Rh (with 0.44 of a layer, against the measured 0.5), and the mean absolute error was 0.18 eV (20% of the mean size) in rev-vdW-DF2, 0.33 (37%) in r²SCAN+rVV10, 0.18 (21%) in optB88-vdW and 0.27 (30%) in RPBE. These are too few for a pass.", "A lower arrangement may exist. A fragment that is no step's reactant has seldom had such a start.", "Of 161 random states and tops on covered faces, a search twice as long from another seed found one lower by over 0.1 eV for 29 (18%), by 1.12 eV at most, and only a higher one for 25. It found one for 1 of the 2 that had none.", "In 14 random cases with no spin in the narrower cells, VASP's r²SCAN+rVV10 gave the saddles' heights over their two ends within 0.008 eV of this program's on average (1.0% of their mean size), and 0.04 eV at worst."], "search": "The learned potential PET-MAD relaxed 66 starts, and then 32 changes to the lowest. Some were set aside, as it broke up (2 starts); a spectator broke up (2 starts). Another learned potential relaxed the lowest again. DFT relaxed 4 of the proposed structures.", "reaction": "CH4(g) + H2O(g) → CHOH* + 2 H2(g)", "its_energy_eV": {"covered": {"rev-vdW-DF2": 0.74, "r²SCAN+rVV10": 0.8, "optB88-vdW": 0.73, "RPBE": 1.44, "range": "0.71 eV, 77% of their mean size (0.07 eV without RPBE)", "signs": "agree"}, "clean": {"rev-vdW-DF2": 0.85, "r²SCAN+rVV10": 0.91, "optB88-vdW": 0.85, "RPBE": 1.5}}, "rise_from_the_clean_face_eV": {"rev-vdW-DF2": -0.11, "r²SCAN+rVV10": -0.11, "optB88-vdW": -0.12, "RPBE": -0.06, "range": "0.06 eV, of values near zero (0.01 eV without RPBE)", "signs": "agree"}, "in_rev-vdW-DF2": {"bonded": "C to 2 Ru", "bonded_on_the_clean_face": "C to 2 Ru", "bonds_to_the_slab_Å": {"C1–Ru(s)": [2.04, 2.06]}, "own_bonds_Å": {"C1–H2": 1.11, "C1–O3": 1.39, "O3–H4": 0.99}, "bader_charge_e": -0.31, "bader_charges_e": {"C1": 0.16, "H2": 0.05, "O3": -1.05, "H4": 0.53}, "work_function_eV": {"the_layer_alone": 4.11, "with_it": 4.19}, "wavenumbers_cm-1": "90 111 231 401 465 473 718 1006 1111 1312 2919 3304", "to_the_nearest_spectators_Å": ["O3–H(l) 2.94", "C1–H(l) 3.64"], "structure_Å": "C1 0.00 0.00 1.43; H2 0.65 0.37 2.25; O3 -1.05 -0.71 2.00; H4 -1.63 -1.03 1.26; Ru(s) -0.43 1.39 0.00; Ru(s) 0.95 -1.12 0.00; H(l) -3.87 0.10 2.25; H(l) 1.57 -3.07 2.59"}, "notes": ["Some of the clean face's values are from a cell of another width."], "run_times": ["a search for a fragment's layers with the learned potential PET-MAD (180 atoms): 2,942 s on 16 vCPUs (AMD EPYC).", "anneals by molecular dynamics, and relaxations with a learned potential, and not DFT (132 atoms): 115 s on one shared H100.", "relaxations with a learned potential, and not DFT, 2 runs (132 to 136 atoms): 1 to 2 s each on one shared H100.", "rev-vdW-DF2 relaxation of a slab in our DFT code, 8 runs (132 to 136 atoms): 190 to 670 s each on 16 vCPUs (AMD EPYC, Intel Xeon).", "rev-vdW-DF2 single point on a slab in our DFT code, with a search for lower electronic states, 3 runs (132 to 136 atoms): 56 to 773 s each on 16 vCPUs (AMD EPYC, Intel Xeon).", "a search for a fragment's poses with the learned potential PET-MAD (104 atoms): 361 s on 16 vCPUs (Intel Xeon).", "a search for a fragment's poses among spectators with the learned potential PET-MAD (136 atoms): 355 s on 16 vCPUs (AMD EPYC).", "r²SCAN+rVV10 single point on a slab in our DFT code, with a search for lower electronic states, 2 runs (132 to 136 atoms): 323 to 345 s each on 16 vCPUs (AMD EPYC).", "optB88-vdW single point on a slab in our DFT code, with a search for lower electronic states, 2 runs (132 to 136 atoms): 97 to 114 s each on 16 vCPUs (AMD EPYC, Intel Xeon).", "RPBE single point on a slab in our DFT code, with a search for lower electronic states, 2 runs (132 to 136 atoms): 42 to 59 s each on 16 vCPUs (AMD EPYC).", "rev-vdW-DF2 force constants of an adsorbate by finite differences in our DFT code (136 atoms): 981 s on 16 vCPUs (AMD EPYC)."]}